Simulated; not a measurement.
{"formula": "Sr6Y2Al4O15", "space_group": "C2", "property": "point defect", "of": {"defect": "Li on Sr's site", "site": ["Sr", "2a", 0, 0, 0]}, "method": {"name": "DD-RSH-CAM supercell at one k-point, with the atoms held where r²SCAN left them after a search in PBEsol, and corrected for its size", "program": "VASP 6.6.1, with our DFT code for the band gap and the permittivities, and pydefect 0.10.1 for the correction", "known_error": "Four deep acceptors' levels were 0.4 to 1.2 eV deeper than measured."}, "notes": ["VASP then ran DD-RSH-CAM on four of the defect's structures and on the perfect cell, with the atoms held. Those are the states that were stable in r²SCAN or might become so, and the hybrid hasn't tested any other charge. The valence-band top is the perfect cell's highest level, moved by r²SCAN's step from its k-point to the true top, and the gap of 7.5 eV is DD-RSH-CAM's by our DFT code. DD-RSH-CAM's share of exact exchange falls from 100% at short range to 31% at long range, which is the inverse of the crystal's electronic permittivity, and is half way between at 0.3 Å.", "In our tests on nine oxides of Zn, Cd or main-group metals, DD-RSH-CAM's gap was always wider than the measured one, by 0.7 eV on average. So this gap may be too wide, and levels may lie nearer one edge or both than is given.", "The remaining notes are on the crystal's structure and ground state.", "The gap in r²SCAN is typically 20 to 30% too narrow, by our tests."], "caution": "Some of these results are doubtful; see the notes after them.", "structure": {"cell": {"a": 17.58, "b": 5.733, "c": 7.697, "beta": 90.75}, "sites": [["Sr", "2a", 0, 0, 0], ["Sr", "2b", 0, 0.9351, 0.5], ["Sr", "4c", 0.1591, 0.5644, 0.9671], ["Sr", "4c", 0.1733, 0.5451, 0.5042], ["Y", "4c", 0.157, 0.0404, 0.2463], ["Al", "4c", 0.0131, 0.5004, 0.2267], ["Al", "4c", 0.1907, 0.0521, 0.7561], ["O", "2a", 0, 0.5037, 0], ["O", "4c", 0.0432, 0.2159, 0.272], ["O", "4c", 0.0706, 0.6136, 0.6918], ["O", "4c", 0.0883, 0.7039, 0.2589], ["O", "4c", 0.1371, 0.0324, 0.9481], ["O", "4c", 0.1592, 0.0398, 0.5372], ["O", "4c", 0.2399, 0.3199, 0.7667], ["O", "4c", 0.2393, 0.3293, 0.2269]], "relaxed_in": "r²SCAN", "starting_structure": "a calculated one from the Materials Project"}, "values": {"host_band_gap_eV": 7.47, "stable_charges": null, "transition_levels": [{"charges": "+1/0", "above_valence_band_eV": null, "below_conduction_band_eV": null}, {"charges": "0/-1", "above_valence_band_eV": null, "below_conduction_band_eV": null}]}, "ground_state": {"method": "r²SCAN", "program": "our DFT code", "energy_above_hull_meV_per_atom": 0, "magnetic_order": "none"}, "notes_on_the_results": {"notes": ["Charges from +1 to −1 were calculated, in a supercell of 81 atoms whose images lie 9.6 Å apart. There, at one k-point, VASP relaxed ten defect structures with PBEsol, and then, with r²SCAN, the best at each charge that the defect held. A relaxation stops, often at its first step in the second functional, once it is predicted to gain under 4 meV more in the first or 8 meV in the second, and that gain is counted. One that runs out of steps may have up to 50 meV left. The size correction (after Kumagai and Oba) uses a static permittivity of 12 to 21 by axis. Of three sites it is on the one that is lowest at a charge of −1, by 0.23 and 0.58 eV in PBEsol. Its other charges were started only there, and on another site its levels may differ. Of the four sites that Sr has, only three were calculated.", "The study in r²SCAN has these doubts. A hole traps itself beside it by 1.07 eV, and in the perfect crystal by 1.05 eV, so the defect hardly binds it, and the energy and levels at a charge of 0 aren't counted. The hybrid ran only on its structures, so a level beside a charge of 0 isn't settled here either.", "As the Fermi level rises through the gap, the defect's charge seems to go from +1 to 0, then −1. (+1/0) isn't settled, and came out 0.98 eV above the valence-band top and 6.48 eV below the conduction-band bottom. (0/−1) isn't settled, and came out 2.05 eV above the valence-band top and 5.42 eV below the conduction-band bottom.", "Counting from the valence-band top, the study from r²SCAN's energies, in HSE06's gap of 5.7 eV, has (0/−1) at 1.07 eV. That puts (0/−1) 4.65 eV below HSE06's conduction-band bottom. Not all of that study's levels are settled.", "At a charge of −1, it has 5 O at 2.09 to 2.47 Å, where Sr had 6 O at 2.46 to 2.89 Å, and lies 0.8 Å off the site. At a charge of 0, with one unpaired electron and 85% of the atoms' spin on one O, it has 4 O at 1.99 to 2.33 Å, where Sr had 6 O at 2.46 to 2.89 Å, and lies 1.0 Å off the site. At a charge of +1, it has 4 O at 1.95 to 2.65 Å, where Sr had 6 O at 2.46 to 2.89 Å, and lies 0.8 Å off the site, and one O atom has moved 1.7 Å off its site.", "At a charge of +1, DD-RSH-CAM leaves a force of 1.5 eV/Å, net of any in the perfect cell, on an atom, so that state might gain up to some tenths of an eV by relaxing. The study in r²SCAN traps a hole 1.07 eV from the valence-band top, at a charge of 0. Methods can differ by half an eV or more on such a carrier, even on one structure.", "Places off the site weren't searched at a charge of −1, and so small an ion may lie lower at one. This Li has no valence electron left to give once the defect's charge is −1, so at +1 the further holes are on the host's atoms, some of which may have formed a new bond. Only the nearest neighbours are listed, so longer bonds may be left out.", "No starting structure put a second hole into the first one's distortion, so a state with two may lie lower than any here, which would deepen its level or add one."]}, "run_times": {"this_property": ["Our DFT code, r²SCAN DFPT permittivity and Born charges with their ground state (27 atoms, 24 k-points, 48-point k-mesh for the field's response in a reduced basis): 88 s on one H100 GPU.", "Our DFT code, RPA@r²SCAN dielectric matrix at one q-point with its ground state (27 atoms, 3 k-points, 1,618 empty bands, 150 eV screening cutoff): 2.8 min on 16 vCPUs (AMD EPYC).", "Our DFT code, DD-RSH-CAM single point (27 atoms, 15 k-points): 86 s on 16 vCPUs (Intel Xeon).", "Our DFT code, DD-RSH-CAM's screened stand-in single point with band energies (27 atoms, 15 k-points, bands at 3 k-points): 2.6 min on 16 vCPUs (Intel Xeon).", "Our DFT code, r²SCAN single point (27 atoms, 24 k-points): 18 s on 4 vCPUs (Intel Xeon).", "Our DFT code, HSE06 single point with band energies (27 atoms, 15 k-points, bands at 3 k-points): 6.9 min on 16 vCPUs (Intel Xeon).", "Our DFT code, r²SCAN single point with band energies (27 atoms, 50 k-points, bands at 4 k-points): 35 s on 16 vCPUs (Intel Xeon).", "Our DFT code, r²SCAN DFPT Γ-point phonons, permittivity and Born charges with their ground state (27 atoms, 24 k-points, 48-point k-mesh for the field's response in a reduced basis): 33 min on 16 vCPUs (Intel Xeon).", "pydefect, finite-size charge corrections, 19 runs: 2 to 7 s each on 4 vCPUs, summing to 57 s.", "Its runs, timed or not, include those on the perfect crystal, and the semilocal search for the defect's structures."]}}